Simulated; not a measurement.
{"formula": "In2GeSe", "space_group": "I-42d", "property": "piezoelectric response", "method": {"name": "r²SCAN+rVV10, from the Berry phases and stresses of strained cells, the Born charges and the vibrations at Γ, at 0 K, with the response to a field in r²SCAN", "program": "dft", "known_error": "In our tests of r²SCAN on three crystals like wurtzite, d₃₃ was 2 to 20% from the measured one, and a soft crystal's coefficients, or those whose electrons' and atoms' parts largely cancel, can be much further off."}, "notes": ["The coefficients are the independent ones of one domain, in Voigt's notation, with x along a and y in the plane of a and b. e is for a held strain, and d for a free crystal."], "caution": "Some of these results are doubtful; see the notes after them.", "structure": {"cell": {"a": 6.122, "c": 12.458}, "sites": [["In", "8d", 0.2283, 0.25, 0.125], ["Ge", "4a", 0, 0, 0], ["Se", "4b", 0, 0, 0.5]], "relaxed_in": "r²SCAN+rVV10", "starting_structure": "a calculated one from the Alexandria database"}, "values": {"largest_longitudinal_e_C_per_m2": null, "largest_longitudinal_d_pC_per_N": null, "largest_shear_d_pC_per_N": null, "size_of_hydrostatic_d_pC_per_N": null, "largest_longitudinal_g_mV_m_per_N": null, "largest_thickness_coupling_k2_percent": null, "largest_shear_thickness_coupling_k2_percent": null, "largest_clamped_film_e31f_C_per_m2": null, "largest_harvesting_figure_GPa": null, "e_C_per_m2": null, "d_pC_per_N": null}, "ground_state": {"method": "r²SCAN+rVV10", "program": "dft", "energy_above_hull_meV_per_atom": 15, "magnetic_order": "none"}, "notes_on_the_results": {"notes": ["The numbers that follow are only as calculated, and are too unsure to count as results. In r²SCAN+rVV10 the least direct gap is only 0.22 eV, under our limit of 0.3 eV, below which the response to a field may not be converged.", "Piezoelectric stress coefficients, with x along a and y in the plane of a and b: e₁₄ = 0.22 and e₃₆ = 0.17 C/m². Strain coefficients, for a free crystal, as calculated but too unsure to count: d₁₄ = 7.5 and d₃₆ = 5.3 pC/N.", "Elastic constants, with the atoms free and no field: C₁₁ = 66.9, C₁₂ = 43.4, C₁₃ = 41.1, C₃₃ = 72.6, C₄₄ = 29.0 and C₆₆ = 31.2 GPa.", "The longitudinal e is largest in size along (x, y, z) = (0.58, 0.58, 0.58), at +0.23 C/m². Of that, +1.00 comes from the electrons with the atoms held, and −0.77 from the atoms' shifts.", "A plate's most nearly longitudinal thickness vibration has a coupling k² of up to 0.4%, with the plate's normal along (x, y, z) = (0.58, 0.58, 0.57). Along it, the static permittivity with the cell held is 17.8, and the stiffness against stretching is 90 GPa. A shear thickness vibration's k² is up to 1.1%, with the normal along the lattice's [110]. Its motion is along (x, y, z) = (0.00, 0.00, 1.00), with an e of 0.22 C/m² in size and a stiffness at zero field of 29.0 GPa. The static permittivity along that normal is 17.3.", "In a film that its substrate holds in the plane, the transverse coefficient e₃₁,f, which is the charge on its faces for a stretch in the plane, is up to 0.22 C/m² in size, with the film's normal along a. With that normal, e₃₁,f is −0.22 C/m² for a stretch along (x, y, z) = (0.00, 0.71, −0.71), against +0.22 for one across that. Of the −0.22, −0.88 comes from the electrons with the atoms held, and +0.66 from the atoms' shifts. The harvesting figure e₃₁,f²/ε is up to 0.3 GPa, with the normal along a, where the film's relative permittivity is 17.3.", "In size, the largest longitudinal d is 3.9 pC/N, along (x, y, z) = (0.58, 0.58, 0.58). The largest voltage coefficient g of a plate with electrodes on its faces, which is d over the free crystal's permittivity, both along its normal, is 24.6 mV m/N, along (x, y, z) = (0.58, 0.58, 0.57). The largest shear coefficient of any cut is 7.5 pC/N in size, with the field along a, and the shear in the plane normal to the field. The crystal isn't polar, so an equal pressure on all sides gives no polarisation.", "The electrons' and the atoms' parts largely cancel, so e and the figures that follow from it are rough.", "The remaining notes are on the crystal's structure and ground state.", "In r²SCAN+rVV10, a gap as narrow as this crystal's is often half the real one, or less."]}, "run_times": {"this_property": ["r²SCAN+rVV10 finite-difference Γ-point phonons with their ground state (8 atoms, 200 k-points): 6.4 min on 4 vCPUs (Intel Xeon Platinum 8488C).", "r²SCAN DFPT permittivity and Born charges with their ground state (8 atoms, 200 k-points, 10×10×10 k-mesh for the density and further k-points of its own for the field's response): 5.5 min on 4 vCPUs (Intel Xeon Platinum 8488C).", "r²SCAN+rVV10 single point with Berry-phase polarisation (8 atoms, 8×8×8 k-mesh): 2.3 min on 4 vCPUs (AMD EPYC).", "r²SCAN+rVV10 single point with Berry-phase polarisation, 4 runs (8 atoms, 8×8×8 k-mesh): 62 to 96 s each on 16 vCPUs (AMD EPYC), summing to 5.2 min.", "Together these used 2.3 vCPU-hours."]}}